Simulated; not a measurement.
{"formula": "NbNiGe", "space_group": "Pnma", "property": "thermal expansion", "method": {"name": "the quasi-harmonic approximation to first order (Grüneisen's relation), by finite displacements in r²SCAN", "program": "The DFT code for the forces and stresses, with our own scripts for the phonons and their sums", "known_error": "In our test of r²SCAN on 24 metals, mostly elements, the mean coefficient near 300 K was typically 10% from the measured one, and nine in ten were within 27%, while along an axis r²SCAN and PBEsol differed by up to 7 × 10⁻⁶/K in seven metals, and by 17 in a layered one."}, "notes": ["The phonons are frozen waves at 2 special wavevectors, in supercells of up to 24 atoms, with the crystal pulled and pushed by up to 0.8%.", "The modes and the stiffness are kept as at 0 K, so above 300 K a real crystal's coefficient usually rises further than these do.", "The full quasi-harmonic approximation, which lets the crystal soften as it swells and here, as a simplification, takes each frequency as a straight line in the strain, is no surer than the first order.", "In our test, a finer set of wavevectors typically moved the Grüneisen parameter of a group of modes by under 0.1, but by up to 0.4, and its mean frequency by up to 6%.", "The listed modes are at the volume of 0 K, and their Grüneisen parameters are for pressure from all sides. A single mode's is less sure than a group's, above all at a low frequency.", "In a metal the axes are much less sure than their mean.", "Left out are defects, melting and other changes of phase, and any anharmonicity beyond the modes' shift with strain.", "A mean coefficient is over the directions, and at one temperature unless a range is named. The bulk moduli are Reuss's bound. Those at 0 and 300 K are the static lattice's at those temperatures' volumes, so they have only the softening that comes from swelling. The modes are grouped by frequency, and their Grüneisen parameters are weighted by heat capacity. Those, the thermal pressures and any compliances are at the volume of 0 K with zero-point motion, and the mean coefficient is the thermal pressure over three times the modulus there.", "Wavevectors q are in the reciprocal axes of the conventional cell."], "structure": {"cell": {"a": 6.295, "b": 3.756, "c": 7.173}, "sites": [["Nb", "4c", 0.0168, 0.25, 0.1768], ["Ni", "4c", 0.1592, 0.25, 0.5704], ["Ge", "4c", 0.2826, 0.25, 0.8847]], "relaxed_in": "r²SCAN", "starting_structure": "a calculated one from the Materials Project"}, "values": {"mean_linear_expansion_at_300_K_1e-6_per_K": 8.7, "expansion_by_axis_at_300_K_1e-6_per_K": {"a": 7.6, "b": 11.2, "c": 7.2}, "thermal_pressure_by_axis_at_300_K_MPa_per_K": {"a": 5.0, "b": 5.7, "c": 5.0}, "compliances_at_0_K_per_TPa": {"S11": 4.63, "S22": 7.16, "S33": 5.29, "S12": -2.63, "S13": -0.15, "S23": -3.25}, "mean_linear_expansion_by_temperature_1e-6_per_K": {"100 K": 5.1, "200 K": 7.9, "300 K": 8.7, "400 K": 9.0, "500 K": 9.2, "700 K": 9.4, "1000 K": 9.6, "1300 K": 9.7}, "mean_linear_expansion_from_300_to_1000_K_1e-6_per_K": 9.3, "fully_quasi_harmonic_expansion_at_300_K_1e-6_per_K": 9.1, "electrons_part_of_expansion_1e-6_per_K": 0.1, "mean_gruneisen_parameter_at_300_K": 1.89, "mean_frequency_by_third_of_the_modes_cm-1": {"lowest": 115, "middle": 189, "highest": 275}, "gruneisen_parameter_by_third_of_the_modes": {"lowest": 1.8, "middle": 2.0, "highest": 1.9}, "part_of_mean_expansion_by_third_of_the_modes_1e-6_per_K": {"lowest": 2.8, "middle": 3.1, "highest": 2.7}, "thermal_pressure_at_300_K_MPa_per_K": 5.2, "zero_point_swelling_percent_of_volume": 0.39, "volume_at_300_K_Å3_per_atom": 14.26, "density_at_300_K_g_per_cm3": 8.7, "static_bulk_modulus_GPa": 202, "bulk_modulus_at_0_K_GPa": 199, "bulk_modulus_at_300_K_GPa": 195, "heat_capacity_at_constant_pressure_at_300_K_J_per_K_mol_atoms": 23.8, "specific_heat_at_300_K_J_per_g_K": 0.319, "electrons_part_of_heat_capacity_J_per_K_mol_atoms": 0.4, "calculated_wavevectors": [{"at": "q = (1/2, 0, 1/2)", "percent_of_zone": 50.0, "modes_as_cm-1_and_gruneisen_parameter": [[97, 1.9], [97, 1.9], [97, 2.0], [97, 2.0], [97, 1.4], [97, 1.4], [111, 1.8], [111, 1.8], [130, 1.7], [130, 1.7], [151, 2.1], [151, 2.1], [176, 2.19], [176, 2.19], [180, 2.36], [180, 2.36], [185, 2.07], [185, 2.07], [189, 2.12], [189, 2.12], [194, 1.82], [194, 1.82], [209, 1.75], [209, 1.75], [253, 1.84], [253, 1.84], [260, 1.98], [260, 1.98], [275, 2.0], [275, 2.0], [279, 1.86], [279, 1.86], [287, 1.9], [287, 1.9], [289, 1.96], [289, 1.96]]}, {"at": "q = (1/2, 1/2, 1/2)", "percent_of_zone": 50.0, "modes_as_cm-1_and_gruneisen_parameter": [[85, 1.3], [85, 1.3], [85, 1.3], [85, 1.3], [113, 2.0], [113, 2.0], [113, 2.0], [113, 2.0], [154, 1.8], [154, 1.8], [154, 1.8], [154, 1.8], [181, 1.68], [181, 1.68], [181, 1.68], [181, 1.68], [187, 2.0], [187, 2.0], [187, 2.0], [187, 2.0], [198, 2.23], [198, 2.23], [198, 2.23], [198, 2.23], [258, 1.89], [258, 1.89], [258, 1.89], [258, 1.89], [271, 1.96], [271, 1.96], [271, 1.96], [271, 1.96], [298, 1.96], [298, 1.96], [298, 1.96], [298, 1.96]]}]}, "ground_state": {"method": "r²SCAN", "program": "dft", "energy_above_hull_meV_per_atom": 0, "magnetic_order": "none"}, "notes_on_the_results": {"notes": ["The wavevectors were chosen by the learned potentials PET-OMAD and PET-MAD, which give 10.8 and 8.5 × 10⁻⁶/K for the mean coefficient at 300 K, on structures that the potentials relaxed and DFT didn't. In our tests such a set typically missed a denser one's mean coefficient by 1%, and one time in ten by 4%, and an axis by three times as much.", "No mode at these wavevectors has a negative Grüneisen parameter.", "In DFT the crystal has no imaginary mode at the wavevectors that were calculated for these numbers, near the volume that zero-point motion gives it. The electrons are smeared by 0.25 eV, which can hide an instability that comes from states near the Fermi level. The crystal is stable throughout the zone in the learned potentials PET-OMAD, PET-MAD and PET-OMat, on structures that the potentials relaxed and DFT didn't.", "A separate calculation of its harmonic spectrum, by frozen waves, found no imaginary mode at its own wavevectors."]}, "run_times": {"this_property": ["The learned potential PET-OMAD, relaxation, and quasi-harmonic phonons in supercells (12-atom unit cell): 2.1 min on 4 vCPUs (AMD EPYC).", "The learned potential PET-MAD, relaxation, and quasi-harmonic phonons in supercells (12-atom unit cell): 3.2 min on 4 vCPUs (AMD EPYC).", "The learned potential PET-OMat, relaxation, and quasi-harmonic phonons in supercells (12-atom unit cell): 2.1 min on 4 vCPUs (AMD EPYC).", "r²SCAN single point, 28 runs (12 atoms, 360 k-points): 29 to 59 s each on 4 vCPUs (Intel Xeon), summing to 23 min.", "r²SCAN single point, 66 runs (24 atoms): from 18 s to 2.3 min (both of those: 84 k-points) on 16 vCPUs, summing to 41 min.", "Together these used 13 vCPU-hours."]}}